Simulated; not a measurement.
{"formula": "Gd3RuO7", "space_group": "Cmc2_1", "property": "shifts of the vibrations at Γ with pressure", "method": {"name": "harmonic modes at Γ, from force constants by displacements in r²SCAN, in cells with 2% less and more volume, with the shape and atoms relaxed, in the same magnetic order", "program": "The DFT code, with our own scripts for the modes and their slopes", "known_error": "We haven't tested a magnet's slopes against measurement, but in 14 insulators without moments, half of 62 measured slopes, all under 10 cm⁻¹ per GPa, were met within 0.4."}, "notes": ["A Grüneisen parameter is −d ln ν/d ln V, and a slope is that times the frequency over the bulk modulus, both at zero pressure and 0 K.", "In our tests, two codes' Grüneisen parameters differed by up to 0.15 for lines above 170 cm⁻¹, and mostly by up to 0.4 for those from 90 to 150, and none under 90 was compared. For a line near 90 cm⁻¹ that pressure softens fast, they were −5.9 and −4.4.", "Polar modes are taken at their transverse frequencies.", "The magnetic order lowers the symmetry, and so splits some lines. Their means are given.", "The remaining notes are on the crystal's structure and ground state.", "r²SCAN can choose the wrong magnetic order, or give one to a crystal that really has none."], "caution": "The crystal's structure or ground state is in some doubt; see the notes after the results.", "values": {"highest_mode_slope_cm-1_per_GPa": 4.0, "highest_mode_gruneisen_parameter": 0.63, "least_gruneisen_parameter_of_modes_from_50_cm-1": -6.9, "modes": [{"frequency_cm-1": 72, "symmetry": "A1", "allowed_in": "Raman and infrared", "gruneisen_parameter": -6.9, "slope_cm-1_per_GPa": -4.1, "kinetic_energy_and_motion": "Gd 95%"}, {"frequency_cm-1": 74, "symmetry": "B2", "allowed_in": "Raman and infrared", "gruneisen_parameter": -3.7, "slope_cm-1_per_GPa": -2.2, "kinetic_energy_and_motion": "Gd 90%"}, {"frequency_cm-1": 81, "symmetry": "A2", "allowed_in": "Raman", "gruneisen_parameter": 0.0, "slope_cm-1_per_GPa": 0.0, "kinetic_energy_and_motion": "Gd 84%"}, {"frequency_cm-1": 85, "symmetry": "B1", "allowed_in": "Raman and infrared", "gruneisen_parameter": -0.8, "slope_cm-1_per_GPa": -0.6, "kinetic_energy_and_motion": "Gd 69%, O 17%"}, {"frequency_cm-1": 89, "symmetry": "A1", "allowed_in": "Raman and infrared", "gruneisen_parameter": 1.1, "slope_cm-1_per_GPa": 0.8, "kinetic_energy_and_motion": "Gd 95%"}, {"frequency_cm-1": 93, "symmetry": "A2", "allowed_in": "Raman", "gruneisen_parameter": -1.3, "slope_cm-1_per_GPa": -1.0, "kinetic_energy_and_motion": "Gd 63%, O 34%"}, {"frequency_cm-1": 104, "symmetry": "A1", "allowed_in": "Raman and infrared", "gruneisen_parameter": 1.0, "slope_cm-1_per_GPa": 0.9, "kinetic_energy_and_motion": "Gd 92%"}, {"frequency_cm-1": 113, "symmetry": "B1", "allowed_in": "Raman and infrared", "gruneisen_parameter": -1.4, "slope_cm-1_per_GPa": -1.3, "kinetic_energy_and_motion": "O 49%, Gd 49%"}, {"frequency_cm-1": 123, "symmetry": "A2", "allowed_in": "Raman", "gruneisen_parameter": 1.7, "slope_cm-1_per_GPa": 1.7, "kinetic_energy_and_motion": "Gd 96%"}, {"frequency_cm-1": 124, "symmetry": "B2", "allowed_in": "Raman and infrared", "gruneisen_parameter": -0.6, "slope_cm-1_per_GPa": -0.6, "kinetic_energy_and_motion": "Gd 89%"}, {"frequency_cm-1": 133, "symmetry": "A1", "allowed_in": "Raman and infrared", "gruneisen_parameter": 1.1, "slope_cm-1_per_GPa": 1.2, "kinetic_energy_and_motion": "Gd 93%"}, {"frequency_cm-1": 142, "symmetry": "A2", "allowed_in": "Raman", "gruneisen_parameter": 0.8, "slope_cm-1_per_GPa": 1.0, "kinetic_energy_and_motion": "Gd 57%, O 41%"}, {"frequency_cm-1": 145, "symmetry": "B2", "allowed_in": "Raman and infrared", "gruneisen_parameter": 0.2, "slope_cm-1_per_GPa": 0.2, "kinetic_energy_and_motion": "Gd 41%, O 31%, Ru 27%"}, {"frequency_cm-1": 153, "symmetry": "A1", "allowed_in": "Raman and infrared", "gruneisen_parameter": 1.1, "slope_cm-1_per_GPa": 1.4, "kinetic_energy_and_motion": "Ru 58%, Gd 35%"}, {"frequency_cm-1": 157, "symmetry": "A1", "allowed_in": "Raman and infrared", "gruneisen_parameter": -1.1, "slope_cm-1_per_GPa": -1.4, "kinetic_energy_and_motion": "O 51%, Ru 47%"}, {"frequency_cm-1": 162, "symmetry": "B1", "allowed_in": "Raman and infrared", "gruneisen_parameter": 0.9, "slope_cm-1_per_GPa": 1.3, "kinetic_energy_and_motion": "Gd 73%, O 24%"}, {"frequency_cm-1": 168, "symmetry": "B2", "allowed_in": "Raman and infrared", "gruneisen_parameter": 0.7, "slope_cm-1_per_GPa": 0.9, "kinetic_energy_and_motion": "Gd 95%"}, {"frequency_cm-1": 178, "symmetry": "A2", "allowed_in": "Raman", "gruneisen_parameter": 0.94, "slope_cm-1_per_GPa": 1.4, "kinetic_energy_and_motion": "Gd 75%, O 20%"}, {"frequency_cm-1": 181, "symmetry": "B2", "allowed_in": "Raman and infrared", "gruneisen_parameter": 1.45, "slope_cm-1_per_GPa": 2.1, "kinetic_energy_and_motion": "Gd 93%"}, {"frequency_cm-1": 196, "symmetry": "B1", "allowed_in": "Raman and infrared", "gruneisen_parameter": 1.97, "slope_cm-1_per_GPa": 3.1, "kinetic_energy_and_motion": "O 38%, Gd 38%, Ru 24%"}, {"frequency_cm-1": 201, "symmetry": "A2", "allowed_in": "Raman", "gruneisen_parameter": 0.57, "slope_cm-1_per_GPa": 0.9, "kinetic_energy_and_motion": "Ru 47%, O 42%"}, {"frequency_cm-1": 211, "symmetry": "B1", "allowed_in": "Raman and infrared", "gruneisen_parameter": 0.24, "slope_cm-1_per_GPa": 0.4, "kinetic_energy_and_motion": "Gd 75%, O 24%"}, {"frequency_cm-1": 247, "symmetry": "A2", "allowed_in": "Raman", "gruneisen_parameter": 3.4, "slope_cm-1_per_GPa": 6.9, "kinetic_energy_and_motion": "O 94%"}, {"frequency_cm-1": 257, "symmetry": "A1", "allowed_in": "Raman and infrared", "gruneisen_parameter": 1.25, "slope_cm-1_per_GPa": 2.6, "kinetic_energy_and_motion": "O 91%"}, {"frequency_cm-1": 260, "symmetry": "A2", "allowed_in": "Raman", "gruneisen_parameter": 0.07, "slope_cm-1_per_GPa": 0.2, "kinetic_energy_and_motion": "O 94%"}, {"frequency_cm-1": 267, "symmetry": "A1", "allowed_in": "Raman and infrared", "gruneisen_parameter": 1.56, "slope_cm-1_per_GPa": 3.4, "kinetic_energy_and_motion": "O 85%"}, {"frequency_cm-1": 269, "symmetry": "B2", "allowed_in": "Raman and infrared", "gruneisen_parameter": 0.59, "slope_cm-1_per_GPa": 1.3, "kinetic_energy_and_motion": "Ru 55%, O 42%"}, {"frequency_cm-1": 287, "symmetry": "B1", "allowed_in": "Raman and infrared", "gruneisen_parameter": 2.48, "slope_cm-1_per_GPa": 5.8, "kinetic_energy_and_motion": "O 84%, Gd 15%"}, {"frequency_cm-1": 289, "symmetry": "B2", "allowed_in": "Raman and infrared", "gruneisen_parameter": 0.72, "slope_cm-1_per_GPa": 1.7, "kinetic_energy_and_motion": "O 67%, Ru 29%"}, {"frequency_cm-1": 318, "symmetry": "B1", "allowed_in": "Raman and infrared", "gruneisen_parameter": 1.02, "slope_cm-1_per_GPa": 2.7, "kinetic_energy_and_motion": "O 96%"}, {"frequency_cm-1": 320, "symmetry": "A1", "allowed_in": "Raman and infrared", "gruneisen_parameter": 0.88, "slope_cm-1_per_GPa": 2.3, "kinetic_energy_and_motion": "O 76%, Ru 23%"}, {"frequency_cm-1": 326, "symmetry": "B1", "allowed_in": "Raman and infrared", "gruneisen_parameter": 0.92, "slope_cm-1_per_GPa": 2.5, "kinetic_energy_and_motion": "O 99%"}, {"frequency_cm-1": 335, "symmetry": "A2", "allowed_in": "Raman", "gruneisen_parameter": 2.16, "slope_cm-1_per_GPa": 5.9, "kinetic_energy_and_motion": "O 93%"}, {"frequency_cm-1": 337, "symmetry": "B2", "allowed_in": "Raman and infrared", "gruneisen_parameter": -0.12, "slope_cm-1_per_GPa": -0.3, "kinetic_energy_and_motion": "O 94%"}, {"frequency_cm-1": 342, "symmetry": "A2", "allowed_in": "Raman", "gruneisen_parameter": 0.75, "slope_cm-1_per_GPa": 2.1, "kinetic_energy_and_motion": "O 87%"}, {"frequency_cm-1": 354, "symmetry": "B1", "allowed_in": "Raman and infrared", "gruneisen_parameter": 0.79, "slope_cm-1_per_GPa": 2.3, "kinetic_energy_and_motion": "O 94%"}, {"frequency_cm-1": 355, "symmetry": "A1", "allowed_in": "Raman and infrared", "gruneisen_parameter": 1.18, "slope_cm-1_per_GPa": 3.4, "kinetic_energy_and_motion": "O 91%"}, {"frequency_cm-1": 365, "symmetry": "A2", "allowed_in": "Raman", "gruneisen_parameter": 0.25, "slope_cm-1_per_GPa": 0.7, "kinetic_energy_and_motion": "O 89%"}, {"frequency_cm-1": 366, "symmetry": "B1", "allowed_in": "Raman and infrared", "gruneisen_parameter": 1.51, "slope_cm-1_per_GPa": 4.5, "kinetic_energy_and_motion": "O 98%"}, {"frequency_cm-1": 376, "symmetry": "B2", "allowed_in": "Raman and infrared", "gruneisen_parameter": 1.59, "slope_cm-1_per_GPa": 4.9, "kinetic_energy_and_motion": "O 71%, Ru 24%"}, {"frequency_cm-1": 380, "symmetry": "B2", "allowed_in": "Raman and infrared", "gruneisen_parameter": 0.71, "slope_cm-1_per_GPa": 2.2, "kinetic_energy_and_motion": "O 94%"}, {"frequency_cm-1": 386, "symmetry": "A1", "allowed_in": "Raman and infrared", "gruneisen_parameter": 1.34, "slope_cm-1_per_GPa": 4.2, "kinetic_energy_and_motion": "O 96%"}, {"frequency_cm-1": 391, "symmetry": "A1", "allowed_in": "Raman and infrared", "gruneisen_parameter": -0.04, "slope_cm-1_per_GPa": -0.1, "kinetic_energy_and_motion": "O 95%"}, {"frequency_cm-1": 392, "symmetry": "B1", "allowed_in": "Raman and infrared", "gruneisen_parameter": 0.71, "slope_cm-1_per_GPa": 2.3, "kinetic_energy_and_motion": "O 76%, Ru 22%"}, {"frequency_cm-1": 412, "symmetry": "B2", "allowed_in": "Raman and infrared", "gruneisen_parameter": 1.18, "slope_cm-1_per_GPa": 4.0, "kinetic_energy_and_motion": "O 97%"}, {"frequency_cm-1": 420, "symmetry": "A2", "allowed_in": "Raman", "gruneisen_parameter": 0.95, "slope_cm-1_per_GPa": 3.2, "kinetic_energy_and_motion": "O 100%"}, {"frequency_cm-1": 437, "symmetry": "B2", "allowed_in": "Raman and infrared", "gruneisen_parameter": 1.1, "slope_cm-1_per_GPa": 3.9, "kinetic_energy_and_motion": "O 81%, Ru 17%"}, {"frequency_cm-1": 446, "symmetry": "B2", "allowed_in": "Raman and infrared", "gruneisen_parameter": 1.31, "slope_cm-1_per_GPa": 4.8, "kinetic_energy_and_motion": "O 99%"}, {"frequency_cm-1": 457, "symmetry": "A1", "allowed_in": "Raman and infrared", "gruneisen_parameter": 1.38, "slope_cm-1_per_GPa": 5.2, "kinetic_energy_and_motion": "O 99%"}, {"frequency_cm-1": 471, "symmetry": "A2", "allowed_in": "Raman", "gruneisen_parameter": 1.9, "slope_cm-1_per_GPa": 7.3, "kinetic_energy_and_motion": "O 97%"}, {"frequency_cm-1": 477, "symmetry": "B1", "allowed_in": "Raman and infrared", "gruneisen_parameter": 1.71, "slope_cm-1_per_GPa": 6.7, "kinetic_energy_and_motion": "O 89%; stretches Ru–O"}, {"frequency_cm-1": 495, "symmetry": "A1", "allowed_in": "Raman and infrared", "gruneisen_parameter": 1.39, "slope_cm-1_per_GPa": 5.6, "kinetic_energy_and_motion": "O 84%, Ru 16%; stretches Ru–O"}, {"frequency_cm-1": 498, "symmetry": "B2", "allowed_in": "Raman and infrared", "gruneisen_parameter": 0.55, "slope_cm-1_per_GPa": 2.2, "kinetic_energy_and_motion": "O 93%"}, {"frequency_cm-1": 511, "symmetry": "A2", "allowed_in": "Raman", "gruneisen_parameter": 1.31, "slope_cm-1_per_GPa": 5.5, "kinetic_energy_and_motion": "O 90%; stretches Ru–O"}, {"frequency_cm-1": 536, "symmetry": "A1", "allowed_in": "Raman and infrared", "gruneisen_parameter": 1.12, "slope_cm-1_per_GPa": 4.9, "kinetic_energy_and_motion": "O 100%"}, {"frequency_cm-1": 560, "symmetry": "B1", "allowed_in": "Raman and infrared", "gruneisen_parameter": 1.31, "slope_cm-1_per_GPa": 6.0, "kinetic_energy_and_motion": "O 99%"}, {"frequency_cm-1": 567, "symmetry": "B2", "allowed_in": "Raman and infrared", "gruneisen_parameter": 1.24, "slope_cm-1_per_GPa": 5.7, "kinetic_energy_and_motion": "O 92%; stretches Ru–O"}, {"frequency_cm-1": 600, "symmetry": "B1", "allowed_in": "Raman and infrared", "gruneisen_parameter": 0.69, "slope_cm-1_per_GPa": 3.4, "kinetic_energy_and_motion": "O 95%; stretches Ru–O"}, {"frequency_cm-1": 613, "symmetry": "A1", "allowed_in": "Raman and infrared", "gruneisen_parameter": 1.12, "slope_cm-1_per_GPa": 5.6, "kinetic_energy_and_motion": "O 97%; stretches Ru–O"}, {"frequency_cm-1": 626, "symmetry": "B2", "allowed_in": "Raman and infrared", "gruneisen_parameter": 0.82, "slope_cm-1_per_GPa": 4.2, "kinetic_energy_and_motion": "O 98%; stretches Ru–O"}, {"frequency_cm-1": 645, "symmetry": "A2", "allowed_in": "Raman", "gruneisen_parameter": 0.64, "slope_cm-1_per_GPa": 3.4, "kinetic_energy_and_motion": "O 99%; stretches Ru–O"}, {"frequency_cm-1": 695, "symmetry": "A1", "allowed_in": "Raman and infrared", "gruneisen_parameter": 0.55, "slope_cm-1_per_GPa": 3.1, "kinetic_energy_and_motion": "O 99%; stretches Ru–O"}, {"frequency_cm-1": 785, "symmetry": "B2", "allowed_in": "Raman and infrared", "gruneisen_parameter": 0.63, "slope_cm-1_per_GPa": 4.0, "kinetic_energy_and_motion": "O 100%; stretches Ru–O"}], "bulk_modulus_GPa": 122, "percent_change_of_axes_for_1_percent_of_volume": {"a": 0.13, "b": 0.67, "c": 0.2}}, "structure": {"cell": {"a": 10.626, "b": 7.397, "c": 7.38}, "sites": [["Gd", "4a", 0, 0.0333, 0], ["Gd", "8b", 0.2247, 0.2984, 0.2572], ["Ru", "4a", 0, 0.4988, 0.5088], ["O", "4a", 0, 0.416, 0.2586], ["O", "8b", 0.1255, 0.3063, 0.9695], ["O", "8b", 0.1304, 0.3254, 0.5485], ["O", "8b", 0.1327, 0.0243, 0.2569]], "relaxed_in": "r²SCAN", "starting_structure": "a calculated one from the Materials Project"}, "ground_state": {"method": "r²SCAN", "program": "dft", "energy_above_hull_meV_per_atom": 0, "magnetic_order": "ferrimagnetic", "kind_of_order_is_decided_in_this_method": false}, "notes_on_the_results": {"notes": ["A separate calculation of its harmonic spectrum, by frozen waves, found no imaginary mode at its own wavevectors.", "The remaining notes are on the crystal's structure and ground state.", "The crystal's relaxation began in space group Cmcm with 22 atoms in the primitive cell, and didn't keep that symmetry.", "The magnetic order is undecided, since the lowest states are too close to rank with confidence.", "Without a U, the gap in r²SCAN of a compound with moments on an open d shell can be several times too narrow.", "The ground state leaves out spin–orbit coupling, which is strong on Ru, and can change or remove the moments, and with them the order and any gap."]}, "run_times": {"this_property": ["r²SCAN relaxation in a fixed cell, 11 runs (22 atoms, 144 k-points, spin-polarised): from 2.2 min (3 steps) to 7.3 min (5 steps) on 16 vCPUs (AMD EPYC), summing to 38 min.", "r²SCAN finite-difference Γ-point phonons with their ground state, 3 runs (22 atoms, 90 k-points, spin-polarised): 90 min to 1.8 h each on 16 vCPUs (AMD EPYC), summing to 4.9 h.", "Together these used 89 vCPU-hours."]}}